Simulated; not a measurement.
{"material": "amorphous B₅₄C₄₆ at 1.868 g/cm³", "family": "covalent amorphous films", "design": {"base": "B", "second": "C", "second_percent": 46, "third": null, "third_percent": 0, "fourth": null, "fourth_percent": 0, "packing": 65}, "nominal_atomic_percent": {"B": 54.0, "C": 46.0}, "method": "One cell of this glass, which learned potentials quenched from the melt and DFT then relaxed. One cell's values scatter about the glass's. Springs hindered gas molecules from forming while it was hot, and where there is Si they also hinder any O from bonding to C or H. The density is an input. So fast a quench leaves far more dangling bonds than a real film has, and the composition may really crystallise or unmix. VASP then calculated the cells in r²SCAN+rVV10 at one k-point, without spin. A cell counts as relaxed if no force is over 0.15 eV/Å. A learned potential proposes how the ions follow a strain or a field, and directions in which it slides are pinned. That can leave one cell's modulus a fifth too high. The moduli are Voigt's averages, an upper bound. Neighbours are counted within 0.4 Å of the sum of their covalent radii but not across four-membered rings, and their means are over the atoms other than hydrogen. The mean bond length averages each kind of bond's median, and leaves out bonds to hydrogen. The formation energy is from the elements' crystals and molecules, whose runs had their own cutoff and k-meshes, with no correction. The electrons' responses are plain r²SCAN's. The spectrum is of independent electrons on a finer mesh, with the empty bands raised by HSE06's shift. The index is at 633 nm, from ε∞ in a finite field, with that spectrum's dispersion. A defect's absorption can pull a cell's index below √ε∞.", "check_against_measurements": {"summary": "Against measurements on deposited films, at their measured densities, this method's mean error, and its root-mean-square error in a change, were: Young's modulus 15% high and 31% (9 cases, and 4 with no value); index 31% high and 76% (10 cases, and 7 with no value); dielectric constant κ 4% low and 23% (13 cases, and 1 with no value). Over amorphous materials of all sorts, they were 1% high and 2% for 50 bond lengths, and 1% high and 13% for 53 coordination numbers. The index did no better than predicting no change. No formation energy or thermal conductivity was compared.", "properties": {"Young's modulus": {"bar": "missed, with an error in a change of 31%, against a bar of 22% and 143% for predicting no change", "least_change_taken_as_resolved": "37%"}, "dielectric constant κ": {"bar": "missed, with an error in a change of 23%, against a bar of 15% and 40% for predicting no change", "least_change_taken_as_resolved": "27%"}, "mean bond length": {"bar": "missed, with an error in a change of 2.7% among films, against a bar of 2% and 22% for predicting no change", "least_change_taken_as_resolved": "4%"}, "mean coordination number": {"bar": "missed, with an error in a change of 13% (15% among films), against a bar of 10% and 69% for predicting no change", "least_change_taken_as_resolved": "17%"}}, "failed": {"refractive index": "an error in a change of 76%, against a bar of 3.5% and 18% for predicting no change"}}, "atoms_in_the_cell": {"B": 54, "C": 46}, "density_g_per_cm3": 1.868, "youngs_modulus_gpa": 182.577, "mean_coordination": 3.82, "mean_bond_length_angstrom": 1.622, "formation_energy_ev_per_atom": 0.412, "pressure_gpa": -4.535, "bulk_modulus_gpa": 117.743, "shear_modulus_gpa": 73.527, "hse06_gap_between_levels_at_gamma_ev": 0.378, "failures": ["It gave no response to a field. Its gap in r²SCAN is under 0.25 eV, which is too narrow for a finite field."], "structure_from_the_learned_potential": {"cubic_cell_side_angstrom": 10.033, "positions_angstrom": {"B": [[6.861, 7.786, 7.833], [1.015, 2.397, 7.556], [9.469, 4.145, 8.987], [1.189, 7.759, 2.709], [5.273, 3.378, 5.961], [9.479, 6.101, 1.937], [9.371, 4.585, 4.03], [7.016, 1.422, 4.377], [8.368, 8.355, 1.853], [8.643, 0.927, 4.123], [1.799, 3.599, 9.764], [3.414, 4.008, 2.718], [3.447, 2.031, 8.369], [7.316, 4.889, 5.694], [6.306, 9.913, 1.109], [1.186, 9.82, 1.468], [7.425, 5.052, 2.12], [1.747, 0.4, 8.879], [9.196, 8.61, 6.976], [0.495, 2.701, 3.49], [5.456, 6.183, 9.386], [6.58, 0.46, 2.727], [6.226, 2.731, 1.932], [6.272, 6.289, 2.128], [6.8, 4.113, 9.756], [1.645, 3.647, 2.428], [2.683, 1.908, 4.971], [2.763, 1.972, 0.815], [7.477, 6.468, 3.812], [6.704, 9.735, 7.957], [0.494, 1.851, 9.877], [2.215, 0.751, 6.213], [5.615, 1.035, 0.095], [7.825, 9.203, 3.302], [5.596, 9.075, 2.629], [0.447, 8.437, 0.778], [6.368, 8.058, 1.266], [2.449, 5.249, 1.752], [8.006, 0.046, 1.728], [2.312, 5.079, 3.561], [8.237, 2.955, 0.283], [3.666, 7.272, 2.594], [0.982, 4.169, 4.088], [4.492, 3.771, 0.275], [6.157, 6.863, 6.499], [0.511, 9.498, 4.434], [5.802, 4.931, 7.835], [7.836, 3.37, 7.348], [7.759, 7.635, 6.32], [9.558, 6.999, 8.944], [4.604, 1.949, 3.866], [6.882, 7.794, 2.916], [5.095, 1.448, 6.241], [7.69, 8.821, 8.961]], "C": [[9.091, 1.194, 1.815], [9.003, 3.265, 6.229], [8.228, 9.15, 5.887], [9.243, 1.877, 0.58], [1.175, 2.755, 5.004], [0.638, 3.138, 8.845], [4.769, 1.397, 7.752], [5.776, 6.584, 7.901], [6.087, 1.942, 3.268], [1.028, 9.114, 8.404], [8.584, 5.541, 3.098], [0.158, 5.271, 0.794], [8.501, 7.672, 7.996], [8.574, 4.134, 5.232], [0.328, 2.736, 6.185], [9.708, 5.589, 9.546], [9.498, 1.652, 3.064], [4.671, 6.244, 1.81], [6.405, 0.863, 5.693], [3.0, 9.789, 3.138], [2.201, 1.347, 7.659], [5.47, 6.902, 0.719], [6.408, 4.055, 6.673], [5.625, 0.687, 8.584], [1.74, 0.833, 0.39], [7.108, 9.973, 6.46], [4.293, 2.552, 5.298], [3.207, 1.301, 3.446], [7.138, 6.409, 5.395], [4.047, 4.862, 1.533], [2.271, 6.556, 2.793], [0.636, 9.039, 6.992], [1.32, 4.43, 0.974], [7.565, 8.95, 0.543], [5.335, 2.419, 0.723], [1.195, 9.653, 5.88], [9.797, 7.606, 1.885], [2.903, 2.431, 2.359], [7.982, 3.611, 8.857], [8.89, 9.475, 4.554], [1.515, 9.349, 3.054], [0.522, 8.181, 9.31], [3.213, 2.975, 9.645], [4.019, 8.824, 2.864], [5.391, 4.634, 9.268], [7.263, 3.772, 1.236]]}}, "structure_relaxed_by_dft": {"cubic_cell_side_angstrom": 10.033, "positions_angstrom": {"B": [[6.937, 7.734, 7.717], [0.996, 2.411, 7.643], [9.347, 4.078, 9.024], [1.169, 7.708, 2.756], [5.345, 3.344, 5.978], [9.443, 6.044, 1.914], [9.285, 4.453, 3.875], [7.049, 1.331, 4.45], [8.515, 8.413, 1.833], [8.664, 0.954, 4.133], [1.804, 3.563, 9.783], [3.455, 4.035, 2.748], [3.46, 2.014, 8.43], [7.311, 4.971, 5.618], [6.36, 9.975, 1.145], [1.196, 9.803, 1.496], [7.228, 4.98, 1.997], [1.719, 0.358, 8.905], [9.24, 8.509, 6.997], [0.207, 2.987, 3.164], [5.447, 6.218, 9.291], [6.593, 0.317, 2.847], [6.297, 2.591, 2.109], [6.199, 6.303, 2.04], [6.466, 3.769, 9.626], [1.676, 3.599, 2.425], [2.707, 2.197, 5.496], [2.669, 1.989, 0.802], [7.375, 6.392, 3.631], [6.776, 9.821, 8.045], [0.496, 1.857, 9.94], [2.218, 0.76, 6.255], [5.894, 1.178, 0.112], [7.962, 9.156, 3.323], [5.494, 9.096, 2.435], [0.552, 8.339, 0.812], [6.212, 8.139, 1.17], [2.432, 5.256, 1.735], [8.002, 0.034, 1.814], [2.328, 5.062, 3.543], [8.243, 2.941, 0.27], [3.637, 7.255, 2.559], [1.039, 4.048, 4.083], [4.438, 3.882, 0.256], [6.156, 6.945, 6.431], [0.578, 9.468, 4.443], [5.75, 5.036, 7.771], [7.858, 3.418, 7.357], [7.549, 7.733, 5.963], [9.54, 6.954, 9.01], [4.56, 1.861, 3.936], [6.881, 7.807, 2.804], [5.168, 1.423, 6.338], [7.712, 8.81, 9.035]], "C": [[9.013, 1.209, 1.815], [9.05, 3.456, 6.274], [8.297, 9.086, 5.868], [9.205, 1.879, 0.588], [1.344, 3.043, 5.292], [0.599, 3.123, 8.922], [4.792, 1.428, 7.823], [5.766, 6.686, 7.834], [6.049, 1.818, 3.376], [1.099, 9.012, 8.439], [8.448, 5.403, 2.938], [0.157, 5.233, 0.813], [8.527, 7.763, 8.164], [8.616, 4.273, 5.227], [0.369, 2.884, 6.305], [9.618, 5.529, 9.589], [9.415, 1.737, 3.03], [4.593, 6.276, 1.719], [6.48, 0.849, 5.786], [3.002, 9.795, 3.03], [2.181, 1.348, 7.744], [5.409, 6.931, 0.634], [6.441, 4.131, 6.63], [5.728, 0.82, 8.659], [1.665, 0.84, 0.431], [7.207, 9.981, 6.559], [4.279, 2.513, 5.365], [3.328, 1.251, 3.154], [7.013, 6.466, 5.207], [4.002, 4.884, 1.476], [2.265, 6.552, 2.814], [0.696, 8.929, 6.996], [1.326, 4.412, 0.981], [7.58, 8.881, 0.59], [5.736, 2.753, 0.668], [1.271, 9.589, 5.913], [9.844, 7.537, 1.928], [2.933, 2.41, 2.355], [7.837, 3.45, 8.854], [9.012, 9.488, 4.546], [1.512, 9.368, 3.06], [0.628, 8.051, 9.322], [3.252, 2.932, 9.704], [3.994, 8.812, 2.767], [5.317, 4.7, 9.163], [7.164, 3.566, 1.274]]}}, "run_times": ["melt and quenches on learned NEPs in LAMMPS, and an anneal on PET-MAD-S 1.6, 6 runs (100 atoms): 2,690 to 4,385 s each on 4 vCPUs (AMD EPYC, Intel Xeon).", "r²SCAN+rVV10 relaxation in VASP, 6 runs (100 atoms): 387 to 1,608 s each on 16 vCPUs (AMD EPYC, Intel Xeon).", "r²SCAN response to a field in VASP, 2 runs (100 atoms): 1,135 to 1,596 s each on 16 vCPUs (AMD EPYC).", "r²SCAN+rVV10 force constants in VASP, 2 runs (100 atoms): 269 to 776 s each on 16 vCPUs (AMD EPYC, Intel Xeon).", "r²SCAN+rVV10 elastic constants in VASP, 6 runs (100 atoms): 573 to 1,009 s each on 16 vCPUs (AMD EPYC, Intel Xeon).", "HSE06 levels in VASP, 4 runs (100 atoms): 57 to 96 s each on 16 vCPUs (AMD EPYC).", "r²SCAN optical spectrum in VASP, 4 runs (100 atoms): 208 to 473 s each on 16 vCPUs (AMD EPYC, Intel Xeon).", "r²SCAN response to a field in VASP, with no result, 2 runs: 30 to 3,480 s each on 16 vCPUs (AMD EPYC, Intel Xeon)."]}